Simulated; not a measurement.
{"subject": "Diffusion of one Ta adatom on bare GaAs(110)", "series": ["Adatoms on bare GaAs(110), in which the adatom changes", "Ta adatoms on bare faces of compounds and semiconductors, in which the substrate changes"], "substrate": "The cell has Ga₃₀As₃₀ and one adatom, in 11.98 × 11.30 Å at 90°, and is 24.0 Å high. The slab was cut from the bulk crystal, with 5 atomic layers and a bare, relaxed back. The lowest 2 are held. Its lattice constants are r²SCAN+rVV10's. The clean slab was relaxed in each semilocal method, also from one random shake, which found nothing lower by over 0.02 eV.", "method": {"r²SCAN+rVV10": "Plane-wave PAW in the DFT code, with a cutoff of 450 eV (the middle of a smooth one), 2 × 2 k-points shifted off Γ, Gaussian smearing of 0.01 eV extrapolated to zero, and a dipole correction. Spin is collinear, with a free moment. Each site and saddle is converged to 0.03 eV/Å on DFT's own forces, and each saddle's DFT curvature along its path is negative or nearly zero, unless a doubt says otherwise. Forces had an SCF tolerance of 1e-6 eV an atom, which is looser than the default. Each energy had the default, and the program's search for lower electronic states.", "rev-vdW-DF2": "Converged in the same way in the same cell, with a cutoff of 420 eV. Its points began at r²SCAN+rVV10's, and it had no search of its own for other sites or paths.", "PBEsol": "Converged in the same way in the same cell, with a cutoff of 420 eV. Its points began at r²SCAN+rVV10's, and it had no search of its own for other sites or paths.", "HSE06+D3(BJ)": "Single points on r²SCAN+rVV10's structures, at 420 eV, with the search for lower electronic states. D3 has its published weights, under which its coefficients can jump along a path, so the barriers are HSE06's without it. Only each route's highest saddle was repeated.", "search": "The learned potential PET-MAD-S v1.6.0, corrected to this case's 13 r²SCAN+rVV10 points, proposed the structures. From 16 unlike places it found 0 sites and traced 0 paths between sites. Exchange with the surface's atoms isn't covered. Every energy here is DFT's, but which sites a saddle joins, and the stability of each point in other directions, rest on that corrected potential. Routes that stop at a minimum beneath the surface weren't sought.", "left_out": "The energies have no zero-point or thermal part, and no spin–orbit coupling. The cell is neutral, and the surface has no defects but those named."}, "known_errors": ["Against 87 measured barriers on flat faces, mostly of metals, r²SCAN+rVV10's median error is 26% (0.08 eV), more often too high than too low, which misses our mark of 20%. Between cases that share an adatom or a substrate and differ by over 0.1 eV, it has the right order in 169 of 186 pairs, with a mean error of 47% of the mean difference. The measurements have errors too, and those of different laboratories sometimes differ severalfold. Only 9 of them aren't on metals (Ge(001), Si(001), TiO2(110), graphene), and there the median error is 31% (0.09 eV), or 26% in PBEsol.", "Against 26 measured adsorption energies of metal atoms, nearly all on metals, r²SCAN+rVV10's median error is 26% (0.53 eV; always guessing the measured median gives 15%), and it binds too strongly in 21. That misses our mark of 10%.", "A harder search from other starts, begun on another potential, was made for 19 random cases of this sort (4 slower ones, on the less symmetric faces above all, had not ended, and may do worse). It changed 1 of 18 barriers by over 0.03 eV (+0.12 eV), and 3 more had a value in only one of the searches. Rearranged structures are only met by chance, and it met one over 0.1 eV below the usual search's lowest in 4 of those cases. In one its lowest site was 0.1 eV (3%) lower.", "Thicker or wider slabs of this sort weren't tried with an adatom."], "meanings": "An adsorption energy is from the clean slab and the free atom, and is negative where the atom binds. A barrier for hopping is the highest saddle on the lowest route that was found from the adatom's lowest site to a copy of it, less that site's energy. A structure counts as rearranged, and not as a site, if an atom of the slab has left its place, or if the adatom lies over 2 Å below where it would touch the slab from above (by covalent radii).", "energies_eV": {"adsorption energy in the rearranged structure": {"r²SCAN+rVV10": -5.319, "rev-vdW-DF2": -5.501, "PBEsol": -6.013, "HSE06+D3(BJ)": -5.234}}, "not_found": ["r²SCAN+rVV10 has no barrier for hopping in the easiest direction, as the starts that were followed sank or reacted on the learned potential. That is no proof that DFT has no site on the surface."], "agreement_between_methods": ["They agree on the sign of each energy that more than one of them gives."], "sites_and_saddles_in_r²SCAN+rVV10": {"rearranged structure": {"place": "beneath the surface", "nearest_neighbours_A": "1 As at 2.44, 2 Ga at 2.57, 1 As at 2.72, 1 As at 2.73, 1 Ga at 2.87", "height_over_the_clean_slab's_outermost_atom_A": -0.38, "most_displaced_atom_of_the_slab": "Ga, by 1.07 Å, with its neighbours 1 As at 2.42, 1 Ta at 2.57 Å", "adatom's_Bader_charge_e": 1.21, "adatom's_Hirshfeld_moment_muB": 0.85, "cell's_moment_muB": 1.0, "highest_filled_and_lowest_empty_level_at_the_sampled_k_points_from_the_vacuum_eV": {"r²SCAN+rVV10": [-5.03, -4.05], "HSE06+D3(BJ)": [-5.16, -3.81]}, "atoms_around_the_adatom_A": "Ta 0.00 0.00 0.00; As 0.00 2.43 0.29; Ga 2.35 0.85 0.59; Ga -2.35 0.85 0.58; As 1.93 -0.41 -1.88; As -1.94 -0.41 -1.88; Ga -0.01 -1.98 -2.07; As 0.00 -2.95 0.25; Ga 0.00 3.73 -1.79"}}, "clean_surface": {"band_edges_on_a_Γ_centred_2x2_mesh_from_the_vacuum_eV": {"r²SCAN+rVV10": [-5.17, -4.16], "HSE06+D3(BJ)": [-5.33, -4.0]}, "the_same_at_the_k_points_of_the_adatom's_runs,_which_can_miss_the_edges": {"r²SCAN+rVV10": [-5.54, -3.85], "HSE06+D3(BJ)": [-5.7, -3.67]}}, "free_atom": {"moment_muB": {"r²SCAN+rVV10": 3.0, "rev-vdW-DF2": 3.0, "PBEsol": 3.0, "HSE06+D3(BJ)": 3.0}}, "run_times": ["r²SCAN+rVV10 relaxation of a clean slab (60 atoms): 88 s on 16 vCPUs (AMD EPYC).", "search for sites and paths on the learned potential PET-MAD-S v1.6.0 (61 atoms): 344 s on 8 vCPUs (AMD EPYC).", "r²SCAN+rVV10 single points that steer the search in the DFT code, 6 runs (61 atoms): 14 to 29 s each on one H100.", "search for sites and paths on the learned potential PET-MAD-S v1.6.0, corrected to the DFT points so far, 3 runs (61 atoms): 41 to 186 s each on 8 vCPUs (AMD EPYC, Intel Xeon).", "r²SCAN+rVV10 points that settle a minimum, and its search for lower states, in the DFT code (61 atoms): 28 s on one H100.", "r²SCAN+rVV10 single point of a clean slab, with the search for lower states, in the DFT code (60 atoms): 107 s on 16 vCPUs (AMD EPYC).", "r²SCAN+rVV10 states of a free atom in the DFT code (1 atoms): 49 s on 8 vCPUs (AMD EPYC).", "r²SCAN+rVV10 single point of a clean slab, for its band edges, in the DFT code (60 atoms): 7 s on one H200.", "rev-vdW-DF2 relaxation of a clean slab, 2 runs (60 atoms): 38 to 86 s each on 16 vCPUs (AMD EPYC, Intel Xeon).", "rev-vdW-DF2 single point of a clean slab, with the search for lower states, in the DFT code (60 atoms): 60 s on 16 vCPUs (AMD EPYC).", "rev-vdW-DF2 states of a free atom in the DFT code (1 atoms): 31 s on 8 vCPUs (AMD EPYC).", "rev-vdW-DF2 points that settle a minimum, and its search for lower states, in the DFT code (61 atoms): 54 s on one H100.", "PBEsol relaxation of a clean slab, 2 runs (60 atoms): 19 to 67 s each on 16 vCPUs (AMD EPYC, Intel Xeon).", "PBEsol single point of a clean slab, with the search for lower states, in the DFT code (60 atoms): 86 s on 16 vCPUs (Intel Xeon).", "PBEsol states of a free atom in the DFT code (1 atoms): 16 s on 8 vCPUs (AMD EPYC).", "PBEsol points that settle a minimum, and its search for lower states, in the DFT code (61 atoms): 36 s on one H100.", "HSE06+D3(BJ) single point of a clean slab, with the search for lower states, in the DFT code (60 atoms): 33 s on one H200.", "HSE06+D3(BJ) states of a free atom in the DFT code (1 atoms): 51 s on 8 vCPUs (AMD EPYC).", "HSE06+D3(BJ) single point of a clean slab, for its band edges, in the DFT code (60 atoms): 12 s on one H200.", "HSE06+D3(BJ) single points, with the search for lower states, in the DFT code (61 atoms): 40 s on one H100."]}